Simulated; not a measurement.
{"material": "amorphous Ge₃₈Se₃₄S₂₈", "nominal_atomic_percent": {"Ge": 38.0, "S": 28.0, "Se": 34.0}, "how_its_cells_were_made": "A learned potential (a NEP) cooled 6 melts of about 100 atoms (starting temperature 1200 K) at 0.7 K/ps, under 0.3 GPa, and another, PET-MAD, annealed them. VASP, in r²SCAN+rVV10 without spin, then relaxed each glass's atoms and volume at 0 K. The melts were cooled under a load, which was chosen to bring six trial glasses near their measured densities. So fast a quench leaves more disorder than a real glass has, and the composition may really crystallise or unmix.", "cells": 6, "density": {"method": "The volume that VASP's r²SCAN+rVV10 gave after the learned potential's quench.", "known_error": "It was about 4% under the measured density in 32 chalcogenide glasses and films.", "g_per_cm3": 3.77}, "thermal_conductivity": {"method": "Calculated by the harmonic theory of Allen and Feldman, in r²SCAN+rVV10 without spin, by our plane-wave PAW DFT code. That relaxed each cell's atoms again at its volume, to 0.003 eV/Å, and found its force constants by perturbation theory, at 300 eV and Γ. They were interpolated to 4×4×4 wavevectors, with the long-ranged forces of the Born charges. A mode's diffusivity sums its couplings to the others by the heat flux, and we gave that sum's delta function a Gaussian's standard deviation of 0.49 to 0.51 meV, which is four spacings of the lower half of the modes. The modes have Bose–Einstein statistics, and the structure is frozen at every temperature. Anharmonicity, the long free paths of sound waves, any electrons' heat and a film's interfaces are left out.", "known_error": "It usually reads low, and it failed its check on changes. For about 35 chalcogenide glasses and films at room temperature, it gave a median of about 0.75 of the measured value, and 0.6 to 1.15 for eight in ten. Most bulk selenides read about 0.7, as did Ge₂Sb₂Te₅, the best-measured film, while one laboratory's films and two Te-rich glasses mostly read high. It followed the changes among bulk Ge–Ga–Se glasses, but among like tellurides it did worse than assuming none. Other temperatures are unchecked, and many such glasses soften or crystallise below 600 K.", "numerical_tests": "In tests on about ten chalcogenide cells, another k-point moved the value at 300 K by up to 4%, and the recommended 500 eV by about 1% at most. Leaving out the Born charges' forces lowered it by 2 to 6%. VASP's force constants, with our own sum, gave 7% more in one cell. Twice the atoms moved GeSe₂'s by −1 ± 3%.", "at_300_k_w_per_m_k": 0.182, "its_standard_error_over_the_cells": 0.007, "by_cell_at_300_k_w_per_m_k": {"1": 0.175, "2": 0.155, "3": 0.199, "4": 0.2, "5": 0.171, "6": 0.19}, "thermal_diffusivity_at_300_k_mm2_per_s": 0.133, "by_temperature_w_per_m_k": {"100 K": 0.155, "150 K": 0.169, "200 K": 0.176, "250 K": 0.18, "300 K": 0.182, "400 K": 0.184, "500 K": 0.185, "600 K": 0.186}}, "minimum_thermal_conductivity": {"method": "Cahill and Pohl's formula, for comparison, with the speeds of sound from Voigt's averages of VASP's r²SCAN+rVV10 elastic constants. For those a learned potential proposed how the ions follow a strain.", "known_error": "It reads high. For about 35 chalcogenides, the value at 300 K was a median 1.3 times the measured one, and 1.1 to 2.1 for eight in ten. Such cells' Young's moduli average about 14% under the measured ones, so the speeds are probably a little low.", "longitudinal_and_transverse_speeds_km_per_s": [2.68, 1.51], "at_300_k_w_per_m_k": 0.34, "at_high_temperature_w_per_m_k": 0.34}, "thermodynamics": {"method": "Our harmonic sums over the same r²SCAN+rVV10 modes of our DFT code, at constant volume.", "known_error": "They weren't checked against measurements. They leave out anharmonicity, expansion, the glass transition and the configurational entropy.", "heat_capacity_j_per_g_k": {"100 K": 0.238, "150 K": 0.297, "200 K": 0.331, "250 K": 0.35, "300 K": 0.362, "400 K": 0.375, "500 K": 0.381, "600 K": 0.385}, "vibrational_entropy_at_300_k_j_per_k_and_mole_of_atoms": 35.8, "zero_point_energy_mev_per_atom": 33.8}, "vibrations": {"method": "Our sums over the same harmonic r²SCAN+rVV10 modes and Allen–Feldman diffusivities of our DFT code, with the cells pooled. A participation ratio is 1 where all atoms share a mode's energy equally.", "known_error": "They weren't checked against measurements. In four cells of various glasses, VASP's wavenumbers agreed within about 5 cm⁻¹ (root mean square). So small a cell describes the lowest band poorly, and overstates a localised mode's participation ratio.", "columns": ["per cent of the modes", "their mean diffusivity in mm²/s", "per cent of the conductivity at 300 K", "their mean participation ratio at Γ", "per cent of the infrared intensity at Γ, by the Born charges of every cell"], "by_wavenumber_per_cm": {"0 to 50": [10.8, 0.384, 33.8, 0.4, 0.6], "50 to 100": [21.7, 0.201, 35.3, 0.43, 3.3], "100 to 150": [17.1, 0.124, 16.9, 0.38, 6.7], "150 to 200": [9.6, 0.061, 4.6, 0.22, 8.4], "200 to 250": [10.3, 0.028, 2.1, 0.13, 13.5], "250 to 300": [11.2, 0.043, 3.4, 0.15, 21.4], "300 to 350": [7.4, 0.035, 1.7, 0.1, 18.6], "350 to 400": [7.9, 0.034, 1.7, 0.08, 19.5], "400 to 450": [4.0, 0.02, 0.5, 0.06, 7.9]}}, "dielectric_response": {"method": "Perturbation theory in r²SCAN+rVV10 by our DFT code, on one shifted k-point, with the ions' part from the harmonic modes at Γ. One soft mode can dominate that part in a cell, so these are medians over every cell.", "known_error": "These weren't checked against measurements, and defect levels in a quenched cell's gap can inflate them. In 99 chalcogenide cells the electronic constant was a median 6% above that of a method in VASP, and the static one 9%.", "electronic_dielectric_constant": 6.44, "static_dielectric_constant": 10.2, "mean_born_charges_e": {"Ge": 2.37, "S": -1.59, "Se": -1.36}}, "run_times": ["r²SCAN+rVV10 relaxation, perturbation theory with a field and Allen–Feldman sums in our DFT code, 6 runs (100 atoms): 607 to 853 s each on 16 vCPUs (AMD EPYC)."]}